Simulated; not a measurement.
{"material": "amorphous Fe₇₆P₂₄", "nominal_atomic_percent": {"Fe": 76.0, "P": 24.0}, "how_its_cells_were_made": "The learned potential PET-OMat-S 1.0 cooled 4 melts of about 100 atoms (starting temperature 1500 to 1600 K) at 17 K/ps, with its pressure corrected to DFT's, to 45% of their starting temperature, and then to 300 K in a few ps. VASP, in r²SCAN at one k-point, with collinear spin from a ferromagnetic start, then relaxed each glass's atoms and volume at 0 K. So fast a quench leaves more disorder than a real glass has, and the composition may really crystallise or unmix.", "cell": "Number 4 of 4. One cell's values scatter about the glass's.", "atoms_in_the_cell": {"Fe": 76, "P": 24}, "structure": {"method": "A learned potential's quench, relaxed in r²SCAN by VASP.", "cubic_cell_side_angstrom": 10.562, "positions_angstrom": {"Fe": [[7.71, 4.19, 4.98], [1.53, 10.06, 3.25], [9.34, 2.34, 3.91], [7.0, 4.1, 7.28], [5.08, 9.2, 9.01], [4.18, 9.26, 3.48], [2.79, 2.14, 10.05], [5.44, 2.83, 5.45], [0.19, 3.12, 9.21], [0.62, 5.89, 4.33], [8.06, 3.58, 9.55], [3.02, 6.33, 3.37], [1.03, 1.41, 0.94], [0.83, 4.56, 6.95], [6.96, 9.58, 0.65], [1.89, 6.98, 7.46], [0.64, 1.67, 6.47], [1.34, 8.09, 9.61], [2.66, 2.96, 2.03], [5.71, 0.45, 2.14], [0.48, 4.03, 2.62], [2.91, 0.56, 7.64], [1.05, 5.56, 9.4], [3.0, 8.24, 1.44], [9.87, 8.54, 3.92], [6.81, 8.87, 2.93], [4.91, 2.55, 1.19], [5.62, 5.62, 5.08], [9.23, 2.58, 1.32], [8.09, 0.43, 2.85], [6.62, 9.87, 6.96], [10.0, 7.0, 8.11], [5.63, 7.47, 0.52], [8.8, 4.62, 2.84], [6.17, 8.23, 5.23], [8.05, 6.81, 4.27], [5.41, 5.11, 8.95], [3.19, 0.56, 1.81], [5.34, 7.05, 2.98], [6.91, 4.36, 0.96], [9.98, 0.24, 5.02], [4.14, 9.43, 6.24], [1.44, 1.89, 3.97], [6.87, 1.78, 8.0], [9.64, 4.97, 0.5], [9.7, 7.39, 10.56], [7.65, 1.62, 5.56], [6.92, 2.65, 3.01], [1.5, 6.32, 1.05], [1.94, 8.17, 5.06], [4.56, 4.38, 2.93], [0.74, 9.36, 7.22], [2.97, 3.08, 5.94], [4.44, 2.7, 8.1], [2.7, 10.13, 10.05], [7.8, 8.45, 9.0], [3.73, 4.36, 0.04], [9.1, 5.63, 6.32], [3.49, 6.86, 9.65], [4.41, 7.0, 7.2], [8.75, 8.5, 6.54], [2.97, 4.78, 8.19], [5.87, 0.27, 4.55], [9.06, 0.32, 7.32], [0.63, 0.51, 9.14], [7.74, 6.01, 9.59], [3.51, 0.87, 4.83], [7.02, 6.64, 6.88], [2.8, 5.56, 5.76], [0.71, 9.25, 1.09], [7.66, 6.69, 1.51], [10.02, 6.69, 2.33], [9.28, 10.54, 0.43], [7.25, 1.58, 0.41], [9.16, 2.91, 7.01], [4.93, 0.89, 10.02]], "P": [[10.32, 0.68, 2.62], [5.92, 7.22, 8.87], [1.36, 7.82, 2.94], [9.92, 9.16, 9.01], [5.05, 0.97, 6.69], [3.99, 6.15, 1.32], [7.89, 9.79, 4.92], [1.98, 2.63, 8.0], [10.09, 4.03, 5.0], [1.27, 3.87, 0.46], [1.71, 10.37, 5.46], [4.7, 4.6, 6.78], [0.05, 7.39, 5.95], [3.04, 8.8, 8.2], [2.37, 4.16, 3.99], [9.5, 4.85, 8.45], [4.07, 7.43, 5.0], [5.85, 3.1, 9.78], [6.68, 5.2, 3.09], [6.94, 10.48, 9.17], [4.6, 2.09, 3.38], [8.84, 8.68, 1.82], [9.12, 1.64, 9.35], [4.65, 9.52, 0.77]]}}, "density": {"method": "The volume that VASP's r²SCAN gave after the learned potential's quench.", "known_error": "Against 31 measured amorphous metals it was 3% high on average, and its root-mean-square error in a change was 9%.", "g_per_cm3": 7.03}}